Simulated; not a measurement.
{"formula": "La2AlSb4", "space_group": "P-4m2", "property": "electric field gradients and quadrupole couplings", "method": {"name": "r²SCAN+rVV10", "program": "dft", "known_error": "In our tests on 74 crystals, 83 quadrupole couplings of various elements lay typically 10% from the measured ones, and within 25% four times in five, though small ones can be far off."}, "notes": ["The gradients are for atoms at rest. Vzz is the tensor's principal value of largest size. A coupling is the size of eQVzz/h, for the isotope's tabulated quadrupole moment Q (Stone, IAEA, INDC(NDS)-0833, 2021). A site's number counts its element's sites in the structure's order.", "Spin–orbit coupling is left out, which can move the gradients at and beside Sb. In our tests it moved some heavy elements' by next to nothing, and Bi's in Bi₂Se₃ by over half."], "caution": "Some of these results are doubtful; see the notes after them.", "values": {"sites": {"La": {"Vzz_1e21_V_per_m2": -4.39, "asymmetry": 0.45, "isotope": "139La", "quadrupole_coupling_size_MHz": 21.8, "highest_NQR_line_MHz": 4.58}, "Al": {"Vzz_1e21_V_per_m2": -0.19, "asymmetry": 0.0, "isotope": "27Al", "quadrupole_coupling_size_MHz": 0.687, "highest_NQR_line_MHz": 0.206}, "Sb1": {"Vzz_1e21_V_per_m2": -38.2, "asymmetry": 0.0, "Vzz_axis": "along c", "isotope": "121Sb", "quadrupole_coupling_size_MHz": 501, "highest_NQR_line_MHz": 150}, "Sb2": {"Vzz_1e21_V_per_m2": -34.2, "asymmetry": 0.0, "Vzz_axis": "along c", "isotope": "121Sb", "quadrupole_coupling_size_MHz": 449, "highest_NQR_line_MHz": 135}, "Sb3": {"Vzz_1e21_V_per_m2": -20.3, "asymmetry": 0.42, "Vzz_axis": "at right angles to c", "isotope": "121Sb", "quadrupole_coupling_size_MHz": 266, "highest_NQR_line_MHz": 77.3}}}, "structure": {"cell": {"a": 4.389, "c": 10.658}, "sites": [["La", "2g", 0, 0.5, 0.2639], ["Al", "1a", 0, 0, 0], ["Sb", "1c", 0.5, 0.5, 0.5], ["Sb", "1d", 0, 0, 0.5], ["Sb", "2g", 0, 0.5, 0.8505]], "relaxed_in": "r²SCAN+rVV10", "starting_structure": "a calculated one from the Alexandria database"}, "ground_state": {"method": "r²SCAN+rVV10", "program": "dft", "energy_above_hull_meV_per_atom": 31, "magnetic_order": "none"}, "notes_on_the_results": {"notes": ["By Löwdin's projections, Sb1's p orbital along the axis of Vzz holds 1.38 electrons, and the two across it 1.01 each on average; Sb2's p orbital along the axis of Vzz holds 1.35 electrons, and the two across it 1.02 each on average; Sb3's p orbital along the axis of Vzz holds 1.38 electrons, and the two across it 1.16 each on average. These counts move charge from anions to cations, so they compare only between sites with like neighbours, and to about 0.03 electron. In our tests such counts followed large changes of a gradient, but not always those of about 10%.", "At La and Al, a coarser mesh of k-points may change the gradient by up to a quarter, or by 0.04 × 10²¹ V/m² where it is small."]}, "run_times": {"this_property": ["r²SCAN+rVV10 single point with electric field gradients, 2 runs (7 atoms): 12 s (968 k-points) and 18 s (1,960 k-points) on 16 vCPUs (AMD EPYC).", "r²SCAN+rVV10 single point (7 atoms, 432 k-points): 31 s on 4 vCPUs (AMD EPYC).", "Together these used 10 vCPU-minutes."]}}